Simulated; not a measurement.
{"formula": "V3Se4", "space_group": "C2/m", "property": "plasma frequency and Fermi velocity", "method": {"name": "r²SCAN", "program": "The DFT code and BoltzTraP2 26.3.1", "known_error": "In our tests on 28 metals, its plasma frequencies missed the measured ones by 13% in the median and were mostly too high, most of all in the magnets Fe and FeSn, at 1.7 and 2.6 times the measured."}, "notes": ["BoltzTraP2 interpolated the bands from 9506 irreducible k-points. The sums over the Fermi surface are at 300 K, without spin–orbit coupling, averaged over magnetic domains. The plasma frequency is Drude's, unscreened. All electrons are taken to have one mean free path λ, which isn't calculated. Correlations that make electrons heavier are left out.", "These are the figures of the magnetic order that is given, and can change much with that order.", "The remaining notes are on the crystal's structure and ground state.", "r²SCAN can give a metal moments that are too large, or that the real one lacks, and can choose the wrong order.", "r²SCAN's large moments on V made several metals' volumes over 5% too large in our tests."], "caution": "Some of these results are doubtful; see the notes after them.", "structure": {"cell": {"a": 13.622, "b": 3.601, "c": 6.352, "beta": 119.38}, "sites": [["V", "2a", 0, 0, 0], ["V", "4i", 0.2569, 0, 0.2226], ["Se", "4i", 0.1147, 0, 0.7815], ["Se", "4i", 0.3647, 0, 0.7036]], "relaxed_in": "r²SCAN", "starting_structure": "a calculated one from the Alexandria database"}, "values": {"plasma_frequency_eV": 0.66, "rms_fermi_velocity_1e5_m_per_s": 1.9, "resistivity_times_mean_free_path_1e-16_ohm_m2": 234, "lowest_plasma_frequency_eV": 0.36, "highest_plasma_frequency_eV": 0.97, "resistivity_times_mean_free_path_along_best_axis_1e-16_ohm_m2": 114, "resistivity_times_mean_free_path_along_worst_axis_1e-16_ohm_m2": 556}, "ground_state": {"method": "r²SCAN", "program": "dft", "energy_above_hull_meV_per_atom": 0, "magnetic_order": "antiferromagnetic"}, "notes_on_the_results": {"notes": ["The plasma frequency is 0.97 eV at 8° from a, 0.46 along b and 0.36 at 8° from the normal to the ab plane, with a root mean square of 0.66. On their own k-mesh, these sums have 0.088 states per eV and atom at the Fermi level.", "The resistivity times λ is 114 × 10⁻¹⁶ Ω m² at 9° from a, 440 along b and 556 at 9° from the normal to the ab plane, with a harmonic mean of 234.", "In this method it has few carriers, whose number rests on a slight overlap of the bands, so these figures are only rough.", "The remaining notes are on the crystal's structure and ground state.", "The crystal's relaxation moved far from the starting structure.", "In its magnetic order, a distortion strains the crystal by up to 1.1% and shifts atoms by up to 0.04 Å, which is averaged out in the structure that is given.", "The ground state's bands, in r²SCAN, touch or overlap only slightly, and that functional can close a real gap."]}, "run_times": {"this_property": ["r²SCAN single point with band energies, 26 runs (14 atoms, 336 k-points, spin-polarised): from 49 s (bands at 170 k-points) to 1.8 min (bands at 731 k-points) on 16 vCPUs (AMD EPYC), summing to 38 min.", "BoltzTraP2, band interpolation and Boltzmann transport, 3 runs (14 atoms, 8 bands): from 3 s (170 irreducible k-points) to 7 s (1,145 irreducible k-points) on 4 vCPUs (AMD EPYC), summing to 13 s.", "BoltzTraP2, band interpolation and Boltzmann transport, 2 runs (14 atoms, 8 bands): 26 s (3,421 irreducible k-points) and 4.2 min (9,506 irreducible k-points) on 32 vCPUs (AMD EPYC).", "Together these used 13 vCPU-hours."]}}